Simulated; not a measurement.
{"film": "amorphous InGaZnO₄", "defect": "one added H", "method": "Plane-wave PAW DFT in VASP 6.6.1, with the potentials In_d, Ga_d_GW, Zn, O and H, at 450 eV, in a periodic amorphous cell of about 72 metal atoms, made self-consistent at the one k-point (¼, ¼, ¼). Each run begins with a rough one in PBEsol, which in a charged cell gives a BRMIX warning, as it starts from neutral atoms. Every run is a single point at a structure that r²SCAN relaxed in our DFT code, in a cell that a learned potential had quenched. A defect's structure is a minimum from a search about one site. It needn't be the lowest there, nor its charge the stable one. The cell has one defect for about 100 O, and a uniform background cancels any charge. Its O are matched to the perfect film's by the least movement, which also names any vacant site, and a distance from the defect is from the nearest of that site and its H. The O K edge is the absorption of X-rays by one O's 1s electron, in the dipole approximation, as the mean of three polarisations. The cell is made self-consistent, without spin, with a whole 1s electron or half of one taken from that O and from the cell, in the meta-GGA r²SCAN or LAK. With that density held, the empty levels are found at four special k-points. A line's energy is its level, plus the cost in total energy of the whole hole in the same functional, plus one constant for each method, which puts crystalline ZnO's highest peak at 537.6 eV, the median of seven published spectra, which span 1.1 eV. Lines are Gaussians, 1 eV wide at half height, and there are no vibrations or excitations of a second electron. Everything is for 528 to 548 eV. The edge is where the cross-section first reaches 0.25 Mb, the mean energy is weighted by it, and a peak is a maximum that stands out by 3% of the highest. An initial-state shift is the depth of r²SCAN's 1s level with no hole, less the mean in the perfect cell. For that, the levels of the half of the atoms that lie furthest from the defect are aligned with the perfect cell's. The O is the hydroxyl's, or at a vacancy the one within 4 Å whose level the vacancy changes most, up or down. It's compared with the O at the same site of the perfect film. A film's spectrum would be the mean over all its O. The initial-state shifts aren't corrected for the charged defect's periodic images or background. In, Ga and Zn count as bonded to O within 2.65, 2.35 and 2.5 Å, and to H within 2.45, 2.2 and 2.25, and H to O within 1.3.", "film's_making": "The film is modelled by 8 cubic, periodic and stoichiometric cells of 168 atoms, with no surface and no hydrogen of their own. A learned potential cooled each from a melt, at 10 K/ps from 1,900 to 700 K, at no pressure. r²SCAN relaxed the cells to zero pressure, though a cube keeps a shear stress of about 1 GPa, and aged them: it put a vacancy (neutral, and +2) or a proton at each O, or a hydride beside each metal atom, relaxed, undid that and relaxed again, and kept any form that was over 0.04 eV lower with no O–O or metal–metal bond. A wider search can still find lower ones. A sputtered or ALD film isn't made so, and its structure may differ.", "known_errors": "At three sites in r²SCAN with a whole hole, a 3×3×3 mesh in place of the four k-points changed the cross-section by 1% on average, and moved the edge and peaks by at most 0.1 eV, though a faint peak can come or go. No larger cell was tried, and no second code has repeated a spectrum.", "lab_check": "Six measured peaks of crystalline β-Ga₂O₃, In₂O₃ and Mg(OH)₂ were compared with our nearest ones. On the scale that we had fixed beforehand, from the highest peaks of ZnO and MgO, r²SCAN's with a whole hole were 1.0 eV off on average, or 30% of the peaks' spacing, which misses our bar of 15%. That matched different peaks of MgO, so after seeing the spectra we set the scale here on ZnO alone. On it the miss is 0.5 eV (15%) with a whole hole in either functional, which is no fresh test. Half a hole does as well on the oxides, but gives no separate first peak in the hydroxide. The heights weren't checked, and we found no measured spectrum of a film like these or of a defect.", "series": "O K edges: added H atoms in amorphous InGaZnO₄", "cell": {"name": "cell 8, site 121", "atoms_with_no_defect": "In24 Ga24 Zn24 O96", "side_Å": 12.92, "film's_density_g/cm³": 5.84}, "charge": "+1", "hydrogen_is": "a hydroxyl", "atoms_within_4_Å_of_the_defect_or_described_below,_by_their_numbers_in_this_cell,_xyz_in_Å": "H 168: 0.00 0.00 0.00; O 121: 0.34 0.92 0.00; O 84: -1.10 -1.13 -0.79; Zn 63: -0.61 0.26 -2.19; Ga 27: 2.13 1.15 0.46; Zn 70: -1.13 2.35 0.00; Ga 25: -2.56 -0.66 0.21; O 95: -2.71 1.14 0.59; O 85: 2.74 -0.30 1.39; O 75: -1.75 1.89 -1.77; O 122: 1.16 -0.39 -2.92; O 165: 0.37 -1.90 2.80; Zn 57: 1.61 -0.47 2.99; In 11: -0.84 -3.26 -0.65; O 140: 3.02 1.40 -1.11; O 94: 1.94 2.72 1.45; O 135: -2.75 -1.76 1.63; O 73: -1.12 3.04 1.81; Zn 58: -1.58 -1.51 3.14; Ga 29: 2.57 0.67 -2.78; Zn 66: 0.53 2.51 2.87; O 74: 0.88 -3.36 -1.82", "O": "atom 121", "is": "a hydroxyl's O", "neighbours_(and_how_many_O_each_metal_has)": "Ga at 1.86 Å (4 O), Zn at 2.04 Å (4 O), Zn at 2.48 Å (5 O); H at 0.985 Å", "from_the_defect_Å": 0.99, "in_the_perfect_film": "Ga at 1.80 Å (4 O), Zn at 1.92 Å (4 O), Zn at 1.98 Å (5 O)", "moved_from_there_Å": 0.54, "initial-state_shift_in_r²SCAN_eV": 0.8, "of_which_the_change_from_the_perfect_film_eV": 1.49, "absorption_in_the_perfect_film": {"cross-section_in_Mb_at_every_0.5_eV_from_528_eV": {"r²SCAN, whole hole": "0.00 0.00 0.00 0.00 0.01 0.02 0.06 0.13 0.25 0.41 0.59 0.71 0.82 0.84 0.83 0.82 0.81 0.83 0.80 0.75 0.72 0.68 0.66 0.64 0.58 0.50 0.46 0.53 0.57 0.55 0.49 0.45 0.42 0.40 0.39 0.39 0.36 0.35 0.38 0.38 0.37", "r²SCAN, half a hole": "0.00 0.00 0.00 0.01 0.02 0.04 0.09 0.17 0.26 0.37 0.49 0.63 0.74 0.77 0.83 0.87 0.89 0.88 0.88 0.89 0.88 0.89 0.87 0.78 0.68 0.57 0.60 0.72 0.74 0.68 0.62 0.56 0.50 0.49 0.49 0.47 0.44 0.45 0.46 0.44 0.44", "LAK, whole hole": "0.00 0.00 0.00 0.00 0.01 0.03 0.07 0.16 0.29 0.47 0.64 0.73 0.81 0.80 0.81 0.80 0.78 0.78 0.75 0.71 0.68 0.65 0.64 0.61 0.54 0.48 0.45 0.51 0.55 0.53 0.47 0.43 0.41 0.39 0.37 0.37 0.35 0.35 0.37 0.37 0.37"}, "peaks_in_eV_(and_Mb)": {"r²SCAN, whole hole": "534.3 (0.84), 542.0 (0.57)", "r²SCAN, half a hole": "536.1 (0.89), 541.8 (0.75)", "LAK, whole hole": "534.2 (0.81), 542.0 (0.55)"}, "edge_eV": {"r²SCAN, whole hole": 532.0, "r²SCAN, half a hole": 531.97, "LAK, whole hole": 531.86}, "mean_energy_eV": {"r²SCAN, whole hole": 538.9, "r²SCAN, half a hole": 539.27, "LAK, whole hole": 538.8}}, "absorption_with_the_defect": {"cross-section_in_Mb_at_every_0.5_eV_from_528_eV": {"r²SCAN, whole hole": "0.00 0.00 0.00 0.00 0.00 0.00 0.00 0.00 0.00 0.01 0.04 0.11 0.25 0.45 0.69 0.86 0.97 0.98 0.90 0.92 1.13 1.41 1.52 1.25 0.92 0.78 0.77 0.72 0.60 0.53 0.49 0.44 0.39 0.36 0.33 0.33 0.34 0.36 0.36 0.33 0.29", "r²SCAN, half a hole": "0.00 0.00 0.00 0.00 0.00 0.00 0.00 0.00 0.01 0.03 0.06 0.13 0.21 0.34 0.49 0.66 0.74 0.67 0.63 0.72 0.80 0.94 1.23 1.48 1.40 1.32 1.33 1.15 0.94 0.85 0.76 0.66 0.59 0.51 0.47 0.45 0.44 0.47 0.45 0.39 0.35", "LAK, whole hole": "0.00 0.00 0.00 0.00 0.00 0.00 0.00 0.00 0.00 0.01 0.04 0.12 0.27 0.49 0.73 0.88 0.97 0.98 0.89 0.87 1.04 1.30 1.43 1.20 0.89 0.74 0.74 0.72 0.63 0.55 0.51 0.46 0.40 0.37 0.35 0.33 0.34 0.34 0.34 0.32 0.29"}, "peaks_in_eV_(and_Mb)": {"r²SCAN, whole hole": "536.3 (1.00), 538.9 (1.53)", "r²SCAN, half a hole": "535.9 (0.74), 539.6 (1.49)", "LAK, whole hole": "536.3 (0.99), 538.9 (1.43)"}, "edge_eV": {"r²SCAN, whole hole": 534.0, "r²SCAN, half a hole": 534.17, "LAK, whole hole": 533.95}, "mean_energy_eV": {"r²SCAN, whole hole": 539.69, "r²SCAN, half a hole": 540.51, "LAK, whole hole": 539.68}}, "change_from_the_perfect_film_eV": {"edge": {"r²SCAN, whole hole": 2.01, "r²SCAN, half a hole": 2.2, "LAK, whole hole": 2.08}, "mean energy": {"r²SCAN, whole hole": 0.79, "r²SCAN, half a hole": 1.24, "LAK, whole hole": 0.88}}, "run_times": ["r²SCAN ground state, with core levels and field gradients, in VASP, 2 runs (168 to 169 atoms): 458 to 492 s each on 16 vCPUs (AMD EPYC, Intel Xeon).", "r²SCAN single point with a core hole, and its absorption at that density, in VASP, 2 runs (168 to 169 atoms): 2,534 to 2,832 s each on 16 vCPUs (AMD EPYC).", "r²SCAN single point with half a core hole, and its absorption at that density, in VASP, 2 runs (168 to 169 atoms): 1,977 to 2,368 s each on 16 vCPUs (AMD EPYC).", "LAK single point with a core hole, and its absorption at that density, in VASP, 2 runs (168 to 169 atoms): 1,934 to 2,587 s each on 16 vCPUs (AMD EPYC, Intel Xeon).", "LAK ground state, with core levels and field gradients, in VASP, 2 runs (168 to 169 atoms): 519 to 1,145 s each on 16 vCPUs (AMD EPYC, Intel Xeon)."]}